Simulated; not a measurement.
{"formula": "BaPr2NiO5", "space_group": "Immm", "property": "phonon spectrum", "method": {"name": "harmonic phonons by finite displacements in r²SCAN+U", "program": "Our DFT code for the forces and phonopy 4.13 for the interpolation, with our own scripts for the force constants and sums", "known_error": "In our tests of r²SCAN on magnetic insulators, mostly with a U, the highest optical frequency at Γ, without any longitudinal shift, was typically 1% from the measured one and at worst 35% (17 crystals), and the entropy, which lacks the spins' part, up to 22% too low (4)."}, "notes": ["The force constants are from frozen waves at 9 distinct wavevectors, on a superlattice that is at least 13 Å across.", "Its magnetic state has less symmetry than its space group, as has any distortion that comes with it, which can split modes, and where it makes two kinds of one named point, the softer is listed.", "The LO–TO splitting is from Born charges and ε∞ found by perturbation theory in our DFT code with PBEsol+U, on the crystal as relaxed in PBEsol+U, with a U of 6.2 eV on Ni, so the longitudinal modes and the highest frequency are less sure than the rest.", "The optical frequencies at Γ are without the shift of the longitudinal modes.", "The sums over the modes are given whether or not the crystal survives to each temperature, and leave out anharmonicity, thermal expansion and the spins' part.", "The sums also lack the part of the 4f electrons that are held in the core.", "An instability between the calculated wavevectors could be missed, as could a weak one to a uniform strain.", "The Debye temperature is that of a Debye spectrum with the same mean frequency, and can lie far from the usual one, which rests on the sound waves.", "The dispersion's lines are in the reciprocal axes of the conventional cell, and run from Γ up to the wave that doubles the primitive cell. A point with * is interpolated, which is least sure for the lowest branches, and can make a real mode imaginary. At ζ = 0 the longitudinal modes have their shift for that direction. The moments make some equivalent directions unlike. Each line is only one of those, and its indices don't say which.", "Wavevectors q are in the reciprocal axes of the conventional cell.", "Our tests of these vibrations against measurement had no crystal with a partly filled 4f shell in the core.", "The remaining notes are on the crystal's structure and ground state.", "Pr is calculated as trivalent, with its 4f electrons held in the core, so their moment and levels are left out. Its PAW file is pslibrary's, regenerated with an added f projector that was set by agreement with VASP.", "Pr's filled 4f level can really lie above the anions' bands, and narrow the gap greatly.", "In our tests on oxides of divalent Mn or Ni, the gap in r²SCAN with a U was mostly too narrow, by up to 1.8 eV.", "r²SCAN+U can choose the wrong magnetic order, or give one to a crystal that really has none."], "caution": "Some of these results are doubtful; see the notes after them.", "values": {"has_imaginary_modes": null, "highest_frequency_cm-1": 706, "optical_frequencies_at_gamma_cm-1": [16, 72, 102, 103, 127, 153, 175, 180, 181, 190, 212, 258, 268, 287, 301, 309, 320, 350, 376, 410, 413, 477, 549, 678], "highest_longitudinal_frequency_at_gamma_cm-1": 706, "frequencies_at_zone_boundary_cm-1": {"q = (0, 0, 1)": [8, 56, 64, 80, 90, 96, 111, 136, 147, 149, 177, 185, 194, 200, 251, 263, 285, 311, 315, 334, 379, 399, 442, 447, 540, 558, 678], "q = (0, 1/2, 1/2)": [16, 65, 71, 80, 90, 102, 118, 139, 152, 170, 177, 187, 204, 264, 265, 295, 299, 302, 316, 330, 385, 405, 419, 433, 524, 549, 678], "q = (1/2, 0, 1/2)": [31, 69, 79, 93, 119, 122, 139, 142, 145, 158, 178, 205, 217, 252, 278, 288, 301, 316, 344, 348, 349, 359, 408, 419, 495, 527, 677], "q = (1/2, 1/2, 0)": [65, 76, 86, 88, 100, 133, 135, 142, 154, 164, 195, 217, 238, 250, 286, 299, 310, 326, 330, 364, 372, 385, 403, 404, 466, 524, 676]}, "dispersion_cm-1": {"(ζ, 0, 0)": {"ζ = 0": [0, 0, 0, 48, 72, 102, 103, 127, 153, 175, 181, 190, 212, 216, 258, 268, 287, 301, 320, 350, 376, 410, 413, 451, 477, 549, 706], "ζ = 1/2*": [29, 68, 77, 94, 122, 128, 136, 145, 147, 152, 182, 199, 213, 257, 264, 298, 307, 318, 344, 345, 347, 360, 402, 428, 489, 530, 677], "ζ = 1": [8, 56, 64, 80, 90, 96, 111, 136, 147, 149, 177, 185, 194, 200, 251, 263, 285, 311, 315, 334, 379, 399, 442, 447, 540, 558, 678]}, "(0, ζ, 0)": {"ζ = 0": [0, 0, 0, 16, 84, 103, 124, 127, 153, 175, 180, 181, 190, 212, 258, 287, 301, 309, 317, 320, 376, 410, 413, 477, 505, 549, 678], "ζ = 1/2*": [15, 65, 72, 85, 88, 102, 114, 127, 165, 175, 177, 183, 202, 262, 265, 290, 297, 308, 315, 331, 391, 404, 417, 436, 526, 545, 678], "ζ = 1": [8, 56, 64, 80, 90, 96, 111, 136, 147, 149, 177, 185, 194, 200, 251, 263, 285, 311, 315, 334, 379, 399, 442, 447, 540, 558, 678]}, "(0, 0, ζ)": {"ζ = 0": [0, 0, 0, 16, 72, 102, 109, 127, 153, 175, 180, 181, 212, 215, 258, 268, 287, 309, 320, 350, 376, 378, 413, 477, 534, 553, 678], "ζ = 1/2*": [11, 34, 51, 70, 78, 101, 102, 121, 143, 174, 179, 185, 205, 208, 257, 260, 286, 310, 318, 340, 378, 390, 426, 462, 541, 554, 678], "ζ = 1": [8, 56, 64, 80, 90, 96, 111, 136, 147, 149, 177, 185, 194, 200, 251, 263, 285, 311, 315, 334, 379, 399, 442, 447, 540, 558, 678]}}, "density_of_states": {"bin_width_cm-1": 40, "percent_of_modes": [1, 10, 12, 10, 10, 5, 8, 10, 7, 7, 7, 2, 2, 4, 0, 0, 1, 3]}, "mean_frequency_cm-1": 262, "mean_frequency_by_element_cm-1": {"Ba": 78, "Pr": 156, "Ni": 211, "O": 351}, "debye_temperature_of_the_mean_frequency_K": 502, "widest_gap_cm-1": 118, "branch_groups": [{"branches": 26, "range_cm-1": [0, 558], "kinetic_energy_percent": {"O": 54, "Pr": 23, "Ba": 12, "Ni": 11}}, {"branches": 1, "range_cm-1": [676, 706], "kinetic_energy_percent": {"O": 90}}], "zero_point_energy_meV_per_atom": 48.6, "vibrational_free_energy_meV_per_atom": {"50 K": 48, "100 K": 45, "200 K": 31, "298 K": 8, "600 K": -102, "1000 K": -306}, "vibrational_entropy_J_per_K_mol_atoms": {"50 K": 2.8, "100 K": 8.3, "200 K": 18.6, "298 K": 26.5, "600 K": 42.5, "1000 K": 54.9}, "isochoric_heat_capacity_J_per_K_mol_atoms": {"50 K": 5.1, "100 K": 11.2, "200 K": 18.3, "298 K": 21.3, "600 K": 23.9, "1000 K": 24.6}, "isochoric_specific_heat_at_298_K_J_per_g_K": 0.344, "mean_on_site_force_constant_N_per_m": {"Ba": 65, "Pr": 244, "Ni": 209, "O": 134}, "rms_displacement_along_one_axis_at_298_K_Å": null, "rms_displacement_along_one_axis_at_0_K_Å": null, "rms_displacement_by_axis_at_298_K_Å": null}, "structure": {"cell": {"a": 3.854, "b": 5.985, "c": 11.832}, "sites": [["Ba", "2a", 0, 0, 0], ["Pr", "4j", 0.5, 0, 0.2976], ["Ni", "2c", 0.5, 0.5, 0], ["O", "2d", 0.5, 0, 0.5], ["O", "8l", 0, 0.2418, 0.3571]], "relaxed_in": "r²SCAN+U (U = 2.4 eV on Ni)", "starting_structure": "a measured one from the Crystallography Open Database"}, "ground_state": {"method": "r²SCAN+U", "program": "our DFT code", "energy_above_hull_meV_per_atom": 0, "magnetic_order_without_4f_moments": "antiferromagnetic"}, "notes_on_the_results": {"notes": ["The zone's boundary is listed only where a wave doubles the cell. The softest mode there has 99% of its kinetic energy on Ba, and moves the atoms mostly along a. Ba moves furthest.", "A mode at Γ or on the zone's boundary is too soft, beside the calculation's noise, to be sure of its frequency or that it's real, so the displacements are unsettled and may be far off, and the sums at 50 to 200 K are less sure than the rest.", "The forces are those of its calculated antiferromagnetic order at 0 K."]}, "run_times": {"this_property": ["Our DFT code, r²SCAN+U single point, 42 runs (spin-polarised): from 33 s (18 atoms, 4×4×4 k-mesh) to 6.7 min (36 atoms, 32 k-points) on 4 vCPUs, summing to 1.8 h.", "Our DFT code, r²SCAN+U single point, 61 runs (spin-polarised): from 19 s (18 atoms, 4×4×4 k-mesh) to 1.8 min (36 atoms, 32 k-points) on 16 vCPUs, summing to 46 min.", "Our DFT code, r²SCAN+U single point, 7 runs (36 atoms, 32 k-points, spin-polarised): 4 to 5 s each on one H100 GPU, summing to 31 s.", "Our DFT code, PBEsol+U single point (18 atoms, 32 k-points, spin-polarised): 20 s on 4 vCPUs (AMD EPYC).", "Our DFT code, PBEsol+U single point (18 atoms, 160 k-points, spin-polarised): 21 s on 16 vCPUs (AMD EPYC).", "Our DFT code, PBEsol+U relaxation (18 atoms, 32 k-points, spin-polarised, 5 steps): 27 s on 16 vCPUs (AMD EPYC).", "Our DFT code, PBEsol+U single point with band energies, 3 runs (18 atoms, 160 k-points, spin-polarised): from 16 s (bands at 17 k-points) to 28 s (bands at 69 k-points) on 16 vCPUs (AMD EPYC), summing to 67 s.", "Our DFT code, PBEsol+U DFPT permittivity and Born charges with their ground state (18 atoms, 63 k-points, 192-point k-mesh for the field's response in a reduced basis, spin-polarised): 4.2 min on 16 vCPUs (AMD EPYC).", "phonopy, phonon spectrum and thermal properties from given force constants (9 atoms): 5 s on 4 vCPUs (AMD EPYC).", "phonopy, phonon density of states from given force constants (9 atoms): 3 s on 4 vCPUs (Intel Xeon).", "phonopy, phonon dispersion from given force constants (9 atoms): 2 s on 4 vCPUs (AMD EPYC).", "Together these used 21 vCPU-hours and 31 s of an H100."]}}